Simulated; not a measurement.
{"film": "amorphous In–Ga oxide (In:Ga = 1:1)", "defect": "an added H₂ molecule", "series": "H₂ molecules in amorphous In–Ga oxide (In:Ga = 1:1), from site to site", "method": "Plane-wave PAW DFT in our DFT code, at the one k-point (¼, ¼, ¼) and at the film's own fixed lattice. r²SCAN found the structures, with the middle of a smooth cutoff at 330 eV in the searches and then at 540 eV. HSE06, DD-PBE0 and HISS are single points at those structures, at 510 eV. DD-PBE0 has 1/ε∞ = 0.275 of exact exchange, by the film's calculated ε∞, and HISS is a double range-separated hybrid. An even number of electrons was relaxed without spin, and then tested for a lower magnetic state in r²SCAN, but in the hybrids only at saddles with a narrow gap. \"HSE06, relaxed\" is no single point, but has each structure converged again in HSE06. At each charge DFT relaxed starting structures about the site, and for a full shell that stayed there a learned potential proposed more. The lowest form at the site was taken, which needn't be the lowest in the cell. Where hops were searched, it then settled, step by step, into any lower minimum that it reaches with its electrons kept, either over less than 0.2 eV or, if that minimum is no hop away, by a way no higher than its lowest hop. Values are for the settled form unless they say otherwise. Only intact H₂ was searched, and a split pair may lie lower. Its turning is treated as a harmonic vibration, which is crude in a wide void. A formation energy has the Fermi level at the conduction edge, counts O from ½O₂ and H from ½H₂ at rest, and has Kumagai and Oba's correction for a charge's images. A level (q/q′) is the Fermi level at which those charges tie. Levels are counted from the same method's conduction edge in the perfect cell, with its atoms at rest, so a negative one is in the gap and a positive one in the band. That edge is at Γ, from a 2×2×2 mesh. Electrons that spread over more than a quarter of the atoms are the band's, and give no value. Atoms' shares and charges, lengths and harmonic wavenumbers are r²SCAN's. A free energy adds the ideal gas and three modes for each atom that comes or goes, and no other change in the film's vibrations or edges. To see whether the glass itself had relaxed, each full shell's form was undone, with any missing O put back in the best of up to 25 holes. A form one hop away wasn't, and may include such a gain. It's the end of one of the lowest few hops, and others may end lower. In, Ga and Zn count as bonded to O within 2.65, 2.35 and 2.5 Å, and to H within 2.45, 2.2 and 2.25. A bond to O is broken or made if it passes that by 0.15 Å on both sides. Coordinates are in Å from the O, the vacant site, the H or the middle of two H.", "film's_making": "The film is modelled by 8 cubic, periodic and stoichiometric cells of 180 atoms, with no surface and no hydrogen of their own. A learned potential cooled each from a melt, at 10 K/ps from 1,900 to 700 K, at no pressure. r²SCAN relaxed the cells to zero pressure, though a cube keeps a shear stress of about 1 GPa, and aged them: it put a vacancy (neutral, and +2) or a proton at each O, or a hydride beside each metal atom, relaxed, undid that and relaxed again, and kept any form that was over 0.04 eV lower with no O–O or metal–metal bond. A wider search can still find lower ones. A sputtered or ALD film isn't made so, and its structure may differ.", "known_errors": "At 34 sites r²SCAN's search was repeated with twice the effort and another seed. Of their 60 forms, 49 kept their energy within 0.05 eV. Seven came out lower, by up to 0.4 eV (about 30% of r²SCAN's gap), and four higher, by up to 0.75. Forms in five compositions were relaxed again in cells eight times as large, in r²SCAN at the lower cutoff and with no new search. Some bare vacancies then gave their electrons to the band, and fell by 0.4 to 1.5 eV (30% of r²SCAN's gap or more), so the small cell can hold forms that a film wouldn't. They were all three neutral ones whose filled level lay within 0.3 eV of the conduction edge, three of 13 from there to 0.7, and seven of nine at +1 within 0.6, but none of 13 deeper forms. With electrons kept at the defect, 39 levels moved by 0.05 eV (root mean square; 4% of that gap), and 81 formation energies by 0.06, but 20 others, in which more than five atoms move over 0.5 Å, by 0.18 (15%). At the same structures, 16 r²SCAN levels differed in VASP by 0.04 eV, and 40 formation energies by 0.07 (root mean squares; 3 and 5% of the gap). From each method's conduction edge, 29 levels lay on average 0.57 eV higher in r²SCAN than in the RPA with G₀W₀'s edge, and 0.40 higher in HSE06 (19 and 14% of G₀W₀'s gap). DD-PBE0's and HISS's differed from the RPA's by 2 and 5% of it (root mean squares), though their gaps are 17% wider.", "lab_check": "We found no measured energy of H₂ in such a film, so that is unchecked. In crystalline ZnO, r²SCAN's harmonic H–H stretch was 1.4% under the one that measured lines imply.", "cell": {"atoms": "In36 Ga36 O108", "side_Å": 13.16, "film's_density_g/cm³": 6.02}, "site": "cell 8, site 135, an O that was chosen beside its cell's widest void", "cell's_gap_eV": {"r²SCAN": 1.48, "HSE06": 2.55, "DD-PBE0": 3.5, "HISS": 3.57, "HSE06, relaxed": 2.63}, "charges": [{"charge": "0", "starting_structures": "33, of which 4 went to another place or bonding", "hydrogen_is": "H₂", "hydrogen": [{"nearest_O_Å": 2.139, "other_H_Å": 0.743, "Bader_charge_e": 0.04}, {"nearest_O_Å": 2.282, "other_H_Å": 0.743, "Bader_charge_e": -0.06}], "from_the_chosen_site_Å": 2.17, "film's_change": {"furthest_move": "O by 0.25 Å"}, "atoms_within_3.5_Å_xyz": "H 0.12 0.26 0.24; H -0.12 -0.26 -0.24; O -0.30 -2.07 1.21; O 0.13 1.98 1.51; Ga -1.04 1.30 -1.93; O -1.51 -0.47 -2.04; O 0.79 1.72 -1.78; O 2.60 0.85 0.18; In 2.14 0.00 -1.74; O 2.30 -1.80 -0.68; Ga 1.32 -2.67 0.64; O -1.83 2.33 -0.72; In -2.07 -2.23 0.21; In 1.57 2.66 0.15; Ga -1.62 2.50 1.05; O -2.95 -0.68 1.28; O -0.68 -0.08 3.41", "H's_wavenumbers_cm⁻¹": [4341, 679, 537, 463, 398, 292], "formation_energy_eV": {"r²SCAN": 0.44, "HSE06": 0.52, "DD-PBE0": 0.49, "HISS": 0.39, "HSE06, relaxed": 0.52}, "to_add_for_a_free_energy_eV": {"for its H, against 0.05 bar of H₂": {"100 °C": 0.62, "250 °C": 0.83, "400 °C": 1.05}}}], "note_on_the_runs": "A run of rough relaxations has up to four, with the time of all and the steps of the longest.", "run_times": ["rough r²SCAN relaxations of a search, in our DFT code, 11 runs (180 to 182 atoms): 44 to 572 s each on 8 vCPUs (AMD EPYC, Intel Xeon).", "relaxations with a learned potential, and not DFT (182 atoms): 7 s on one shared H100.", "r²SCAN relaxation and single point, in our DFT code (182 atoms): 296 s on 8 vCPUs (Intel Xeon).", "single points in HSE06, DD-PBE0, HISS, with the search for lower states, in our DFT code, 2 runs (180 to 182 atoms): 46 to 54 s each on one H200.", "HSE06 relaxation and single point, in our DFT code, 2 runs (180 to 182 atoms): 23 to 25 s each on one H200.", "r²SCAN force constants by finite differences, in our DFT code (182 atoms): 541 s on 8 vCPUs (AMD EPYC).", "the molecule H₂ in each method, in our DFT code (2 atoms): 149 s on 8 vCPUs (AMD EPYC).", "r²SCAN relaxation and single point, in our DFT code (180 atoms): 12 s on one H200.", "single points in r²SCAN, HSE06, DD-PBE0, HISS, with the search for lower states, in our DFT code (180 atoms): 130 s on one H200.", "single points in HSE06, with the search for lower states, in our DFT code (180 atoms): 44 s on one H200."]}